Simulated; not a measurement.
{"formula": "K2NaNpO4", "space_group": "P2/m", "property": "band gap", "method": {"name": "HSE06, without phonons or spin–orbit coupling", "program": "dft", "known_error": "We have no test on such magnets, and in our tests on four magnetic dioxides of actinides HSE06 missed the measured gap by 0.3 eV on average."}, "notes": ["The least direct gap is taken within one spin.", "Spin–orbit coupling, which is left out, splits a partly filled f shell, and may change this gap markedly.", "Coordinates of k are in the reciprocal axes of the conventional cell.", "The remaining notes are on the crystal's structure and ground state.", "A partly filled 5f shell has several states in r²SCAN, and a calculation can end in one that is up to 0.1 eV per atom above the lowest, with another gap and another ranking of the magnetic orders.", "The ground state's moments on neptunium are the spins alone, without the orbital moments that spin–orbit coupling brings. The real moments on neptunium, and their order, may be quite different, or they may vanish.", "r²SCAN puts the filled 5f levels of neptunium too high and the empty ones too low, so the real gap may be much wider than r²SCAN's, as it was by 1.5 to 2 eV in our tests of three dioxides.", "r²SCAN can choose the wrong magnetic order, or give one to a crystal that really has none."], "caution": "The crystal's structure or ground state is in some doubt; see the notes after the results.", "values": {"band_gap_eV": 3.31, "gap_type": "indirect", "valence_top_at": "Γ", "conduction_bottom_at": "zone-boundary point k = (0.5, 0.5, 0)", "least_direct_gap_eV": 3.47, "least_direct_gap_at": "zone-boundary point k = (0.5, 0.5, −0.5)", "band_gap_with_spin_orbit_eV": null}, "structure": {"cell": {"a": 5.905, "b": 3.532, "c": 6.417, "beta": 107.81}, "sites": [["K", "1a", 0, 0, 0], ["K", "1e", 0.5, 0.5, 0], ["Na", "1f", 0, 0.5, 0.5], ["Np", "1g", 0.5, 0, 0.5], ["O", "2m", 0.2864, 0, 0.686], ["O", "2n", 0.2886, 0.5, 0.3072]], "relaxed_in": "r²SCAN", "starting_structure": "a calculated one from the Alexandria database"}, "ground_state": {"method": "r²SCAN", "program": "dft", "energy_above_hull_meV_per_atom": 0, "band_gap_eV": 1.23, "band_gap_with_spin_orbit_eV": 1.14, "magnetic_order": "ferromagnetic", "kind_of_order_is_decided_in_this_method": false}, "notes_on_the_results": {"notes": ["Both edges belong to the majority spin.", "HSE06 with spin–orbit coupling isn't set up here for magnets. The change that the coupling makes in r²SCAN would leave a gap of 3.22 eV, but what it does to this partly filled shell there needn't hold in HSE06.", "The remaining notes are on the crystal's structure and ground state.", "The magnetic order is undecided, since the lowest states are too close to rank with confidence."]}, "run_times": {"this_property": ["HSE06 single point with band energies, 2 runs (8 atoms, 54 k-points, bands at 12 k-points, spin-polarised): 1.9 to 2.6 min each on 16 vCPUs (Intel Xeon).", "PBEsol+U single point, 2 runs (8 atoms, 24 k-points, spin-polarised): 9 to 12 s each on 4 vCPUs (Intel Xeon).", "PBEsol+U search for the lowest filling of the orbitals (8 atoms, 24 k-points, spin-polarised, light settings): 25 s on 4 vCPUs (Intel Xeon).", "Together these used 76 vCPU-minutes."]}}